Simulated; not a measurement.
{"formula": "TlNpTaO6", "space_group": "Imma", "property": "effective masses", "method": {"name": "r²SCAN without spin–orbit coupling or phonons, as the bare bands' conductivity masses, averaged over each edge's carriers at 300 K", "program": "The DFT code and BoltzTraP2 26.3.1"}, "notes": ["A carrier's mass is the harmonic mean over directions.", "The distance to the next band is the least at one k-point, among the states within 0.1 eV of the edge.", "The moments are held in their order, which a real crystal may have lost at 300 K. Another order, even of nearly the same energy, can halve or double a heavy mass.", "Values are capped at 50 mₑ. A heavier mass is only rough, and the interpolation's noise can make it far too light.", "In reality an actinide's 5f bands are much changed by spin–orbit coupling and by correlation, which are left out, so the figures for any edge that is made of them are only a rough guide.", "The remaining notes are on the crystal's structure and ground state.", "A partly filled 5f shell has several states in r²SCAN, and a calculation can end in one that is up to 0.1 eV per atom above the lowest, with another gap and another ranking of the magnetic orders.", "The ground state's moments on neptunium are the spins alone, without the orbital moments that spin–orbit coupling brings. The real moments on neptunium, and their order, may be quite different, or they may vanish.", "r²SCAN puts the filled 5f levels of neptunium too high and the empty ones too low, so the real gap may be much wider than r²SCAN's, as it was by 1.5 to 2 eV in our tests of three dioxides.", "With spin–orbit coupling a gap in r²SCAN is usually too narrow, so it needn't be nearer the real one than the gap without.", "r²SCAN can choose the wrong magnetic order, or give one to a crystal that really has none."], "caution": "Some of these results are doubtful; see the notes after them.", "structure": {"cell": {"a": 7.424, "b": 7.789, "c": 10.687}, "sites": [["Tl", "4e", 0, 0.25, 0.5628], ["Np", "4a", 0, 0, 0], ["Ta", "4c", 0.25, 0.25, 0.25], ["O", "4e", 0, 0.25, 0.3087], ["O", "4e", 0, 0.25, 0.9304], ["O", "16j", 0.1967, 0.0696, 0.1239]], "relaxed_in": "r²SCAN", "starting_structure": "a calculated one from the Alexandria database"}, "values": {"electron_mass_mₑ": 3.7, "electron_masses_by_direction_mₑ": {"along b": 2.0, "along c": 4.9, "along a": 10}, "electron_density_of_states_mass_mₑ": 4.0, "effective_density_of_conduction_states_at_300_K_per_cm3": 2e+20, "distance_to_the_next_conduction_band_of_its_spin_eV": 0.0, "hole_mass_mₑ": "over 50", "hole_masses_by_direction_mₑ": {"along a": "over 50", "along c": "over 50", "along b": "over 50"}, "hole_density_of_states_mass_mₑ": 31, "effective_density_of_valence_states_at_300_K_per_cm3": 4.3e+21, "distance_to_the_next_valence_band_of_its_spin_eV": 0.0}, "ground_state": {"method": "r²SCAN", "program": "dft", "energy_above_hull_meV_per_atom": 47, "magnetic_order": "antiferromagnetic"}, "notes_on_the_results": {"notes": ["Holes: 280 mₑ along a, 2300 along c and 2700 along b, with a harmonic mean of 690. Their density-of-states mass, with all bands and valleys, is 30.7 mₑ. At the edge's own wavevector, the next band of its spin lies 0.01 eV lower. Among the states within 0.1 eV of the edge, that vertical distance falls to zero.", "HSE06 puts a band edge in another valley, so the masses may differ from these.", "The gap of these bands, 1.89 eV, is well under HSE06's, 3.34, so their edges may be other states than the real ones, or have other shapes.", "The magnetic cell is twice as large as the crystal's primitive cell. That folds the bands, so the next band can be the same one, brought from another wavevector.", "The remaining notes are on the crystal's structure and ground state.", "The ground state's band edges weren't searched for again with spin–orbit coupling, so its gap with that may be too wide."], "on_the_method": {"known_error": "We have no test on magnets or on bands as narrow as its electrons' and holes', whose masses depend strongly on the functional, and whose real carriers often hop as small polarons."}}, "run_times": {"this_property": ["r²SCAN single point with band energies, 8 runs (36 atoms, 64 k-points, spin-polarised): from 69 s (bands at 26 k-points) to 5.7 min (bands at 160 k-points) on 16 vCPUs, summing to 26 min.", "BoltzTraP2, band interpolation and Boltzmann transport (36 atoms, 28 bands, 243 irreducible k-points): 6 s on 4 vCPUs (AMD EPYC).", "Together these used 6.9 vCPU-hours."]}}